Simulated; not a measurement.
{"formula": "Ir2ZnGe", "space_group": "P4/mmm", "property": "electric field gradients and quadrupole couplings", "method": {"name": "r²SCAN", "program": "dft", "known_error": "These runs use's own PAW data, which differ from the ground state's."}, "notes": ["The gradients are for atoms at rest. Vzz is the tensor's principal value of largest size. A coupling is the size of eQVzz/h, for the isotope's tabulated quadrupole moment Q (Stone, IAEA, INDC(NDS)-0833, 2021).", "Spin–orbit coupling is left out, which can move the gradients at and beside Ir. In our tests it moved some heavy elements' by next to nothing, and Bi's in Bi₂Se₃ by over half."], "caution": "Some of these results are doubtful; see the notes after them.", "structure": {"cell": {"a": 3.021, "c": 6.068}, "sites": [["Ir", "2g", 0, 0, 0.2571], ["Zn", "1c", 0.5, 0.5, 0], ["Ge", "1d", 0.5, 0.5, 0.5]], "relaxed_in": "r²SCAN", "starting_structure": "a calculated one from the Alexandria database"}, "values": {"sites": {"Ir": {"Vzz_1e21_V_per_m2": -0.49, "asymmetry": 0.0, "Vzz_axis": "along c", "isotope": "191Ir", "quadrupole_coupling_size_MHz": 9.64, "highest_NQR_line_MHz": 4.82}, "Zn": {"Vzz_1e21_V_per_m2": 1.44, "asymmetry": 0.0, "isotope": "67Zn", "quadrupole_coupling_size_MHz": 4.25, "highest_NQR_line_MHz": 1.28}, "Ge": {"Vzz_1e21_V_per_m2": -1.43, "asymmetry": 0.0, "isotope": "73Ge", "quadrupole_coupling_size_MHz": 6.77, "highest_NQR_line_MHz": 1.13}}}, "ground_state": {"method": "r²SCAN", "program": "dft", "energy_above_hull_meV_per_atom": 114, "magnetic_order": "none"}, "notes_on_the_results": {"notes": ["At Ir, a coarser mesh of k-points changes the gradient by 16%.", "By Löwdin's projections in the DFT code, Ir's d orbitals hold 8.28 electrons, and dxy + dx²−y² − (dxz + dyz)/2 − dz² is −0.02, with z along the axis of Vzz. These counts move charge from anions to cations, so they compare only between sites with like neighbours, and to about 0.03 electron. A positive imbalance makes Vzz more positive, but uneven p orbitals, which aren't counted, often outweigh it.", "The gradient at Ir is less sure than the known error says.", "At Zn and Ge, a coarser mesh of k-points may change the gradient by up to a quarter, or by 0.04 × 10²¹ V/m² where it is small.", "The remaining notes are on the crystal's structure and ground state.", "Another structure of this formula, one built by analogy with a form of Rh₂ZnGe, in space group Fm-3m, lies 19 meV per atom below the crystal."]}, "run_times": {"this_property": ["r²SCAN single point with electric field gradients (4 atoms, 17,576 k-points): 2.2 min on 4 vCPUs (Intel Xeon).", "r²SCAN single point with electric field gradients on a coarser k-mesh as a check (4 atoms, 7,056 k-points): 79 s on 4 vCPUs (Intel Xeon).", "r²SCAN single point (4 atoms, 3,872 k-points): 26 s on 4 vCPUs (Intel Xeon).", "Together these used 16 vCPU-minutes."]}}